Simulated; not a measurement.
{"formula": "La2ZnPtO6", "space_group": "P2_1/c", "property": "point defect", "of": {"defect": "Zn on Pt's site"}, "method": {"name": "HSE06 supercell at one k-point, with the atoms held where r²SCAN left them after a search in PBEsol, and corrected for its size", "program": "VASP 6.6.1, with our DFT code for the band gap and the permittivities, and pydefect 0.10.1 for the correction", "known_error": "This sort of defect wasn't checked systematically, but donors' levels deeper than 0.1 eV were 0.3 eV from measured ones on average, and anion vacancies' 0.5 eV."}, "notes": ["Charges from 0 to −2 were calculated, in a supercell of 80 atoms whose images lie 11.2 Å apart. There, at one mean-value k-point, away from Γ, VASP relaxed ten defect structures with PBEsol, and then, with r²SCAN, the best at each charge that the defect held. A relaxation stops, often at its first step in the second functional, once it is predicted to gain under 4 meV more in the first or 8 meV in the second, and that gain is counted. One that runs out of steps may have up to 50 meV left. The size correction (after Kumagai and Oba) uses a static permittivity of 20 to 21 by axis.", "Only the nearest neighbours are listed, so longer bonds may be left out.", "In such a compound of Pt, HSE06's gap may be too wide as well as too narrow, and the levels' depths err with it.", "The remaining notes are on the crystal's structure and ground state.", "The gap of an oxide of Zn, Cd, In or tetravalent Sn in r²SCAN is often half the real one."], "caution": "Some of these results are doubtful; see the notes after them.", "values": {"host_band_gap_eV": 3.35, "stable_charges": null, "transition_levels": [{"charges": "0/-1", "above_valence_band_eV": null, "below_conduction_band_eV": null}, {"charges": "-1/-2", "above_valence_band_eV": null, "below_conduction_band_eV": null}]}, "structure": {"cell": {"a": 5.591, "b": 5.7, "c": 9.703, "beta": 125.19}, "sites": [["La", "4e", 0.2607, 0.0494, 0.7495], ["Zn", "2a", 0, 0, 0], ["Pt", "2d", 0.5, 0, 0.5], ["O", "4e", 0.1648, 0.0213, 0.2525], ["O", "4e", 0.2553, 0.7037, 0.0464], ["O", "4e", 0.3462, 0.2106, 0.0475]], "relaxed_in": "r²SCAN", "starting_structure": "a calculated one from the Open Quantum Materials Database"}, "ground_state": {"method": "r²SCAN", "program": "our DFT code", "energy_above_hull_meV_per_atom": 0, "magnetic_order": "none"}, "notes_on_the_results": {"notes": ["VASP then ran HSE06 on three of the defect's structures and on the perfect cell, with the atoms held. Those are the states that were stable in r²SCAN or might become so, and the hybrid hasn't tested any other charge. The valence-band top is the perfect cell's highest level, moved by r²SCAN's step from its k-point to the true top, and the gap of 3.3 eV is HSE06's by our DFT code. These values leave out spin–orbit coupling, which narrows the ground state's gap by 0.10 eV.", "As the Fermi level rises through the gap, the defect's charge seems to go from 0 to −1, then −2. (0/−1) isn't settled: at a charge of 0, a further hole may well be held like the one before it, but this method can't show by how much. (−1/−2) isn't settled: at a charge of −1, the search for a trapped hole found only one that has at most a quarter of its orbital on any one atom, and whose depth this method can't give. Such a carrier can still be a small polaron that one atom shares with its neighbours. By r²SCAN or r²SCAN+rVV10, with the self-interaction taken out, most that we examined had over two thirds of their orbital on seven atoms. It isn't known whether the defect can turn positive.", "Counting from the valence-band top, the study from r²SCAN's energies, in the same gap, has (0/−1) not settled; (−1/−2) not settled. Not all of that study's levels are settled.", "At a charge of −2, it has 6 O at 2.08 to 2.11 Å, where Pt had 6 O at 2.03 Å.", "In HSE06 some of the charge is in a band at a charge of −1, so that state is left out.", "At a charge of 0, HSE06 leaves a force of 0.9 eV/Å, net of any in the perfect cell, on an atom of a localised state that misses being stable by 0.07 eV, so that state might gain up to some tenths of an eV by relaxing.", "These further numbers aren't settled. A state at a charge of −1 isn't counted, since some of the charge is in a band. If it is counted, then by HSE06's own states, at 0, −1 and −2, (0/−1) lies 0.05 eV inside the valence band, and (−1/−2) lies 0.28 eV above the valence-band top. The energy of a hole in a wide orbital depends on the cell. At its one k-point, the perfect crystal's highest filled level lies 0.16 eV below the valence-band top, and the hole gains up to 0.13 eV by exchange with itself."]}, "run_times": {"this_property": ["Our DFT code, r²SCAN single point (20 atoms, 36 k-points): 14 s on 4 vCPUs (AMD EPYC).", "Our DFT code, HSE06 single point (20 atoms, 32 k-points): 90 s on 16 vCPUs (AMD EPYC).", "Our DFT code, r²SCAN single point with band energies (20 atoms, 72 k-points, bands at 4 k-points): 20 s on 4 vCPUs (AMD EPYC).", "Our DFT code, r²SCAN DFPT Γ-point phonons, permittivity and Born charges with their ground state (20 atoms, 75 k-points, further k-points of its own for the field's response): 84 s on 16 vCPUs (AMD EPYC).", "pydefect, finite-size charge corrections, 15 runs: 2 to 4 s each on 4 vCPUs, summing to 40 s.", "Its runs, timed or not, include those on the perfect crystal, and the semilocal search for the defect's structures."]}}